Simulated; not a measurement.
{"material": "amorphous SiO₂/largely crystalline HfO₂ with an oxide layer of 75% Dy and 25% La", "family": "dipole layers between amorphous silica and largely crystalline hafnia", "design": {"dopant": "La", "codopant": "Dy", "share": 75}, "added_cations_1e14_per_cm2": {"Dy": 5.44, "La": 1.81}, "method": "Learned potentials made this structure. NEP89 quenched the two films, and PET-MAD relaxed them, and then, with every mass set to 25 u, melted the middle of the stack at 5000 K, held it at 3200 K for 4.5 ps, cooled it to 1400 K in 9 ps and then to 100 K, and relaxed it. r²SCAN in our DFT code at 500 eV (PAW, Γ point, dipole correction) then relaxed it for up to 12 steps, towards 0.12 eV/Å. Atoms tagged 0 stayed where the potentials put them, and those tagged 2 moved as one body. The undoped stacks' and crystalline oxides' values were calculated beforehand in our DFT code, with the same PAW files. A threshold shift is the vacuum step of a blank, which is the same stack with a layer of HfO₂, less this stack's. The learned potential is poor for open 4f shells, so it melted Y in place of Dy, and only the DFT relaxation tells the two apart. There Dy is trivalent, with its 4f electrons held in the core, so their levels are left out of the gap.", "check_against_measurements": "This method missed its check: for six elements, differences between mean shifts were 0.32 V off, where 0.25 was allowed and predicting no change gives 0.44. That supports a large change's direction, and not its size. The other quantities are unchecked. Measured with Dy alone, in other stacks: about −0.25 V from a 1 nm cap, of which an unknown share reached the interface (Van Elshocht et al., Journal of Vacuum Science and Technology B 27, 209, 2009).", "limits": "There is no silicon channel, gate metal or fixed charge, and the layer was put at the interface by hand. The potentials have no explicit long-range electrostatics. PET-MAD's energies favour large dipoles more than r²SCAN's do, so it probably exaggerates differences between layers. The slab's free faces can set its gap. The melt's height is fixed by an assumed volume for each oxide, which the added thickness mostly repeats.", "note": "This is one small glass. Its step scatters from glass to glass by 0.6 to 1.2 V, depending on the layer, so only the mean of many is a prediction. A state's shares are as our DFT code divides it among the atoms, and another division would give other shares.", "caution": "Some of these results are doubtful; see the notes after them.", "zero_of_the_shifts": "The blank only adds HfO₂ to HfO₂, which should shift nothing, yet its vacuum step lies 0.26 ± 0.05 V from that of the stack with no layer, for an unknown cause. So the zero of these shifts is unsure by about that much, and those from the blank were mostly more negative than the measured ones.", "threshold_shift_of_all_cells_V": {"mean": -0.403, "standard_error": 0.076, "cells": 128, "mean_from_the_stack_with_no_layer": -0.138}, "r2SCAN": {"vacuum_step_hafnia_less_silica_eV": -2.245, "slab_gap_eV": 3.654, "highest_filled_state_shares": {"O": 0.88, "Si": 0.0, "Hf": 0.02, "Dy": 0.03, "La": 0.07}, "lowest_empty_state_shares": {"O": 0.4, "Si": 0.0, "Hf": 0.6, "Dy": 0.0, "La": 0.0}, "threshold_shift_V": 0.701, "largest_force_left_eV_per_angstrom": 0.091, "dopants": {"Dy": {"effective_coordination_number": 5.54, "oxygen_bond_angstrom": 2.283, "share_of_its_oxygens_on_Si": 0.56, "share_of_its_oxygens_on_Hf": 0.44}, "La": {"effective_coordination_number": 4.93, "oxygen_bond_angstrom": 2.373, "share_of_its_oxygens_on_Si": 0.5, "share_of_its_oxygens_on_Hf": 0.33}}, "Si_O_Si_bridges": 41, "oxygens_on_one_Si": 14, "O_O_bonds": 0}, "structure_from_the_learned_potentials": {"cell_angstrom": [10.5, 10.5, 29.0], "elements": "O Si Si Si O O O Si O O O O O O O Si O O Si Si O O Si O O Si O O Si O Si O Si O Si O O O Si O O O O O Si Si O O O Si O O O O Si O O Si O O O O O Si O Si O Si Si Si O O O O O Hf O Hf O O Hf Hf Hf Hf Hf O O O Hf O O O O Hf O Hf O O O O O O O O O O O O O Hf O Hf Hf O Hf Hf O O O O Hf Hf O O O Hf O O Hf O Hf Hf Hf O O O Hf O O O O Hf O O Dy O Dy Dy O O O Dy La O Dy O Dy O La O O O O O", "tags": "11101010011010101100010010001110100001111110111101101010100001010011101011112111111121212122222122121222122212212221111121112221112222112212212111111111111111111111", "positions_angstrom": [[4.563, 6.124, 12.53], [6.275, 9.384, 10.386], [3.061, 6.296, 13.146], [6.634, 8.382, 7.374], [3.482, 1.914, 11.05], [3.826, 2.789, 8.688], [7.617, 9.559, 11.244], [9.465, 2.589, 8.141], [0.504, 2.255, 7.677], [9.48, 6.594, 10.66], [0.781, 8.538, 10.528], [0.215, 10.23, 7.635], [5.433, 8.232, 11.173], [9.564, 5.928, 5.954], [5.312, 0.174, 10.626], [0.152, 10.073, 5.999], [0.189, 4.373, 10.898], [5.451, 3.658, 10.8], [8.408, 1.641, 5.704], [4.251, 2.934, 7.149], [5.741, 6.997, 7.375], [3.28, 10.347, 12.601], [5.97, 5.375, 7.296], [7.142, 5.053, 6.232], [2.734, 7.815, 13.499], [5.689, 0.572, 5.966], [8.088, 7.968, 6.83], [10.138, 7.206, 8.264], [10.465, 1.548, 10.808], [2.939, 4.335, 10.517], [6.666, 4.668, 10.322], [8.391, 1.663, 7.339], [3.973, 3.17, 10.225], [6.766, 9.087, 8.816], [2.854, 0.858, 6.012], [1.548, 0.157, 5.34], [4.211, 0.313, 5.296], [1.21, 1.022, 9.871], [0.2, 7.26, 9.776], [4.831, 6.774, 16.42], [8.131, 4.186, 10.785], [0.42, 2.289, 12.183], [1.829, 5.805, 12.248], [4.683, 4.481, 6.849], [8.713, 9.976, 12.326], [5.898, 7.047, 12.182], [6.731, 7.375, 13.528], [9.424, 2.188, 9.726], [3.076, 2.492, 6.087], [7.508, 1.212, 14.773], [1.475, 6.232, 9.644], [6.43, 4.784, 8.732], [9.861, 0.191, 11.431], [9.149, 4.119, 7.745], [9.325, 5.152, 11.418], [2.651, 0.53, 7.622], [6.609, 6.043, 11.135], [9.586, 7.378, 6.731], [9.504, 0.503, 5.306], [8.792, 3.213, 5.306], [6.974, 1.133, 5.116], [0.13, 3.071, 14.896], [6.045, 9.573, 6.461], [4.338, 0.786, 11.817], [5.433, 1.809, 7.003], [8.686, 4.574, 6.251], [2.34, 2.333, 14.026], [0.777, 2.044, 13.77], [1.603, 5.137, 10.793], [1.196, 0.878, 8.256], [5.127, 1.6, 12.99], [10.424, 8.464, 5.834], [8.422, 2.358, 20.209], [7.382, 2.78, 17.867], [1.402, 2.302, 20.218], [8.308, 6.485, 18.315], [10.176, 1.108, 22.069], [3.061, 3.54, 19.677], [6.708, 7.81, 18.169], [10.147, 2.473, 18.03], [8.327, 0.976, 18.23], [10.173, 3.517, 19.814], [10.131, 8.954, 19.695], [6.617, 9.234, 19.693], [6.676, 4.887, 23.458], [1.198, 4.806, 19.726], [4.928, 8.839, 23.822], [4.956, 2.858, 20.064], [4.928, 7.471, 22.352], [3.511, 5.31, 18.925], [3.172, 3.636, 21.872], [6.676, 6.355, 22.063], [10.18, 3.636, 21.875], [10.176, 4.885, 23.46], [3.174, 1.107, 22.066], [10.283, 9.932, 15.735], [4.923, 3.59, 23.822], [1.429, 8.836, 23.824], [8.43, 7.697, 20.165], [10.175, 6.355, 22.067], [1.557, 10.177, 19.496], [1.428, 3.589, 23.834], [1.425, 0.778, 23.884], [8.426, 0.782, 23.883], [1.626, 5.734, 16.784], [8.423, 6.034, 23.881], [6.683, 3.634, 21.874], [4.927, 0.78, 23.876], [8.781, 4.858, 19.386], [4.927, 2.221, 22.351], [6.684, 8.884, 21.868], [1.258, 1.155, 18.153], [1.426, 7.47, 22.349], [1.425, 6.032, 23.881], [8.427, 7.472, 22.35], [1.565, 6.408, 18.614], [8.471, 10.223, 19.904], [8.567, 5.74, 16.442], [8.569, 8.819, 15.698], [3.052, 7.854, 18.193], [10.176, 10.132, 23.455], [3.25, 9.102, 19.828], [10.036, 10.238, 17.89], [8.657, 1.094, 16.006], [3.178, 6.356, 22.067], [6.679, 10.136, 23.454], [10.178, 8.885, 21.868], [6.785, 10.358, 17.973], [6.816, 3.592, 19.601], [6.421, 5.331, 18.749], [1.426, 2.223, 22.358], [8.428, 2.225, 22.356], [3.175, 10.132, 23.453], [8.431, 3.59, 23.833], [6.14, 0.514, 15.199], [4.003, 9.349, 15.67], [3.175, 4.884, 23.458], [6.68, 1.106, 22.064], [4.83, 10.221, 19.777], [4.928, 6.032, 23.884], [8.43, 8.839, 23.825], [4.925, 6.613, 18.344], [3.176, 8.884, 21.867], [9.515, 8.745, 12.985], [2.774, 7.584, 15.755], [2.575, 2.713, 17.904], [3.869, 0.798, 14.799], [2.35, 3.807, 15.788], [0.647, 8.26, 15.209], [3.163, 5.405, 14.49], [4.349, 2.963, 15.489], [1.288, 9.23, 12.485], [6.202, 8.768, 15.893], [7.413, 2.844, 14.616], [9.051, 7.099, 14.382], [9.167, 5.395, 12.994], [8.854, 3.532, 16.135], [8.11, 0.5, 13.434], [5.342, 3.781, 13.803], [1.611, 0.446, 16.404], [1.412, 7.741, 20.276], [4.93, 7.688, 20.179], [10.21, 7.379, 18.335], [0.429, 0.448, 14.024]]}, "structure_after_r2SCAN": {"cell_angstrom": [10.5, 10.5, 29.0], "elements": "O Si Si Si O O O Si O O O O O O O Si O O Si Si O O Si O O Si O O Si O Si O Si O Si O O O Si O O O O O Si Si O O O Si O O O O Si O O Si O O O O O Si O Si O Si Si Si O O O O O Hf O Hf O O Hf Hf Hf Hf Hf O O O Hf O O O O Hf O Hf O O O O O O O O O O O O O Hf O Hf Hf O Hf Hf O O O O Hf Hf O O O Hf O O Hf O Hf Hf Hf O O O Hf O O O O Hf O O Dy O Dy Dy O O O Dy La O Dy O Dy O La O O O O O", "tags": "11101010011010101100010010001110100001111110111101101010100001010011101011112111111121212122222122121222122212212221111121112221112222112212212111111111111111111111", "positions_angstrom": [[4.607, 5.851, 12.442], [6.268, 9.166, 10.38], [3.095, 6.058, 13.017], [6.634, 8.382, 7.374], [3.545, 1.726, 10.98], [3.826, 2.789, 8.688], [7.607, 9.112, 11.249], [9.465, 2.589, 8.141], [0.504, 2.255, 7.677], [9.646, 6.37, 10.628], [0.958, 8.311, 10.452], [0.215, 10.23, 7.635], [5.381, 7.962, 11.054], [9.564, 5.928, 5.954], [5.381, -0.025, 10.698], [0.152, 10.073, 5.999], [0.33, 4.131, 10.855], [5.564, 3.455, 10.753], [8.408, 1.641, 5.704], [4.251, 2.934, 7.149], [5.741, 6.997, 7.375], [3.296, 10.117, 12.559], [5.97, 5.375, 7.296], [7.142, 5.053, 6.232], [2.929, 7.576, 13.484], [5.689, 0.572, 5.966], [8.088, 7.968, 6.83], [10.138, 7.206, 8.264], [10.398, 1.325, 10.754], [3.074, 4.21, 10.685], [6.746, 4.508, 10.276], [8.391, 1.663, 7.339], [4.05, 3.028, 10.237], [6.766, 9.087, 8.816], [2.854, 0.858, 6.012], [1.548, 0.157, 5.34], [4.211, 0.313, 5.296], [1.217, 0.941, 9.869], [0.314, 7.069, 9.699], [4.709, 6.276, 16.169], [8.235, 4.025, 10.611], [0.238, 2.033, 12.177], [1.831, 5.905, 12.026], [4.683, 4.481, 6.849], [8.752, 9.657, 12.21], [5.901, 6.825, 12.1], [6.708, 7.159, 13.457], [9.407, 2.043, 9.685], [3.076, 2.492, 6.087], [7.458, 0.834, 14.618], [1.515, 5.96, 9.435], [6.43, 4.784, 8.732], [9.803, -0.094, 11.239], [9.149, 4.119, 7.745], [9.439, 4.904, 11.319], [2.651, 0.53, 7.622], [6.738, 5.836, 11.16], [9.586, 7.378, 6.731], [9.504, 0.503, 5.306], [8.792, 3.213, 5.306], [6.974, 1.133, 5.116], [0.091, 2.659, 14.863], [6.045, 9.573, 6.461], [4.339, 0.593, 11.801], [5.433, 1.809, 7.003], [8.686, 4.574, 6.251], [2.282, 1.941, 13.948], [0.716, 1.678, 13.692], [1.685, 4.984, 10.686], [1.196, 0.878, 8.256], [5.096, 1.402, 12.988], [10.424, 8.464, 5.834], [8.294, 1.808, 19.968], [7.236, 2.23, 17.642], [1.284, 1.742, 19.98], [8.189, 5.98, 18.069], [10.05, 0.514, 21.825], [2.942, 2.995, 19.42], [6.577, 7.284, 17.93], [10.04, 1.937, 17.824], [8.216, 0.442, 18.031], [10.057, 2.975, 19.583], [10.029, 8.42, 19.46], [6.509, 8.678, 19.47], [6.55, 4.293, 23.214], [1.092, 4.246, 19.48], [4.801, 8.245, 23.578], [4.832, 2.312, 19.815], [4.801, 6.877, 22.108], [3.392, 4.75, 18.63], [3.045, 3.042, 21.628], [6.549, 5.76, 21.819], [10.053, 3.042, 21.631], [10.049, 4.291, 23.217], [3.048, 0.513, 21.823], [10.195, 9.5, 15.518], [4.797, 2.995, 23.578], [1.302, 8.241, 23.58], [8.299, 7.126, 19.932], [10.049, 5.761, 21.824], [1.449, 9.62, 19.297], [1.302, 2.994, 23.59], [1.299, 0.184, 23.64], [8.299, 0.188, 23.639], [1.47, 5.342, 16.541], [8.296, 5.439, 23.637], [6.557, 3.04, 21.631], [4.801, 0.186, 23.632], [8.701, 4.287, 19.019], [4.8, 1.627, 22.107], [6.557, 8.29, 21.625], [1.151, 0.613, 17.958], [1.299, 6.876, 22.105], [1.298, 5.438, 23.638], [8.3, 6.878, 22.106], [1.456, 5.874, 18.397], [8.361, 9.66, 19.701], [8.452, 5.301, 16.203], [8.52, 8.361, 15.625], [2.954, 7.312, 17.993], [10.05, 9.538, 23.211], [3.151, 8.559, 19.612], [9.939, 9.735, 17.706], [8.606, 0.641, 15.838], [3.051, 5.762, 21.823], [6.552, 9.541, 23.21], [10.052, 8.29, 21.624], [6.666, 9.843, 17.79], [6.68, 3.046, 19.341], [6.314, 4.799, 18.517], [1.299, 1.629, 22.114], [8.302, 1.631, 22.112], [3.049, 9.538, 23.21], [8.305, 2.996, 23.589], [6.107, 0.098, 15.027], [3.955, 9.029, 15.713], [3.048, 4.29, 23.215], [6.553, 0.512, 21.82], [4.728, 9.67, 19.61], [4.801, 5.438, 23.64], [8.303, 8.244, 23.581], [4.816, 6.072, 18.085], [3.049, 8.29, 21.623], [9.567, 8.467, 12.925], [2.696, 7.283, 15.654], [2.46, 2.168, 17.665], [3.869, 0.484, 14.755], [2.276, 3.45, 15.621], [0.588, 7.827, 14.962], [3.036, 5.008, 14.233], [4.301, 2.668, 15.432], [1.378, 8.856, 12.446], [6.133, 8.324, 15.668], [7.373, 2.468, 14.534], [9.097, 6.721, 14.267], [9.23, 5.043, 12.897], [8.808, 3.095, 16.049], [8.105, 0.197, 13.278], [5.331, 3.563, 13.783], [1.519, -0.138, 16.238], [1.296, 7.181, 20.049], [4.802, 7.114, 19.945], [10.098, 6.866, 18.118], [0.398, 0.076, 13.872]]}, "notes_on_the_results": {"known_limit": "Where our DFT code holds a lanthanide's 4f shell in the core, it uses pslibrary's PAW files with an added f projector. That projector was set by agreement with VASP, so a repeat in VASP isn't wholly independent. "}, "run_times": ["melt and quench of 2 cells with the learned potential PET-MAD, 64 runs (164 atoms): 2,496 to 7,906 s each on 4 vCPUs (AMD EPYC, Intel Xeon).", "r²SCAN relaxation in our DFT code, 128 runs (164 atoms): 144 to 1,318 s each on 16 vCPUs (AMD EPYC, Intel Xeon).", "HSE06 single point in our DFT code, 4 runs (164 atoms): 440 to 667 s each on 16 vCPUs (AMD EPYC)."]}